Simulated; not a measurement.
{"formula": "Fr3Mg2F7", "space_group": "I4/mmm", "property": "electric field gradients and quadrupole couplings", "method": {"name": "r²SCAN", "program": "dft", "known_error": "In our tests on 74 crystals, 83 quadrupole couplings of various elements lay typically 10% from the measured ones, and within 25% four times in five, though small ones can be far off."}, "notes": ["The gradients are for atoms at rest. Vzz is the tensor's principal value of largest size. A coupling is the size of eQVzz/h, for the isotope's tabulated quadrupole moment Q (Stone, IAEA, INDC(NDS)-0833, 2021). A site's number counts its element's sites in the structure's order.", "We haven't compared a gradient at Fr1 and Fr2 with measurement, so the known error doesn't cover it.", "The values leave out spin–orbit coupling.", "The remaining notes are on the crystal's structure and ground state.", "Nearly all the compounds of Fr from which the hull is built are copies of like elements' compounds, so a missing competing phase is likelier than usual.", "The gap of a halide in r²SCAN is typically 25 to 35% too narrow, by our tests.", "With spin–orbit coupling a gap in r²SCAN is usually too narrow, so it needn't be nearer the real one than the gap without."], "structure": {"cell": {"a": 4.243, "c": 23.793}, "sites": [["Fr", "2a", 0, 0, 0], ["Fr", "4e", 0, 0, 0.1862], ["Mg", "4e", 0, 0, 0.4114], ["F", "2b", 0, 0, 0.5], ["F", "4e", 0, 0, 0.3291], ["F", "8g", 0, 0.5, 0.0908]], "relaxed_in": "r²SCAN", "starting_structure": "a guess, made by putting other elements into another crystal's structure, with its cell estimated from like compounds, by learned potentials and a fit to DFT's volumes"}, "values": {"sites": {"Fr1": {"Vzz_1e21_V_per_m2": -1.14, "asymmetry": 0.0}, "Fr2": {"Vzz_1e21_V_per_m2": 10.7, "asymmetry": 0.0}, "Mg": {"Vzz_1e21_V_per_m2": -1.12, "asymmetry": 0.0, "Vzz_axis": "along c (towards a neighbouring F)", "isotope": "25Mg", "quadrupole_coupling_size_MHz": 5.37, "highest_NQR_line_MHz": 1.61}, "F1": {"Vzz_1e21_V_per_m2": 7.13, "asymmetry": 0.0}, "F2": {"Vzz_1e21_V_per_m2": 3.25, "asymmetry": 0.0}, "F3": {"Vzz_1e21_V_per_m2": 6.14, "asymmetry": 0.03}}}, "ground_state": {"method": "r²SCAN", "program": "dft", "energy_above_hull_meV_per_atom": 48, "magnetic_order": "none"}, "run_times": {"this_property": ["r²SCAN single point with electric field gradients (12 atoms, 243 k-points): 15 s on 4 vCPUs (Intel Xeon)."]}}